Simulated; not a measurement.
{"formula": "Ba2PdPaO6", "space_group": "P4/mmm", "property": "electric field gradients and quadrupole couplings", "method": {"name": "r²SCAN", "program": "dft", "known_error": "In our tests on 74 crystals, 83 quadrupole couplings of various elements lay typically 10% from the measured ones, and within 25% four times in five, though small ones can be far off."}, "notes": ["The gradients are for atoms at rest. Vzz is the tensor's principal value of largest size. A coupling is the size of eQVzz/h, for the isotope's tabulated quadrupole moment Q (Stone, IAEA, INDC(NDS)-0833, 2021). A site's number counts its element's sites in the structure's order.", "Spin–orbit coupling is left out, which can move the gradients at and beside Pa. In our tests it moved some heavy elements' by next to nothing, and Bi's in Bi₂Se₃ by over half.", "The remaining notes are on the crystal's structure and ground state.", "Few compounds of Pa have been made, so a missing competing phase is likelier than usual."], "caution": "Some of these results are doubtful; see the notes after them.", "values": {"sites": {"Ba": {"Vzz_1e21_V_per_m2": 5.03, "asymmetry": 0.0, "isotope": "137Ba", "quadrupole_coupling_size_MHz": 28.7, "highest_NQR_line_MHz": 14.3}, "Pd": {"Vzz_1e21_V_per_m2": null}, "Pa": {"Vzz_1e21_V_per_m2": null}, "O1": {"Vzz_1e21_V_per_m2": -0.99, "asymmetry": 0.74, "Vzz_axis": "at right angles to c (towards a neighbouring Pa)", "isotope": "17O", "quadrupole_coupling_size_MHz": 0.615, "highest_NQR_line_MHz": 0.17}, "O2": {"Vzz_1e21_V_per_m2": 17.2, "asymmetry": 0.11, "Vzz_axis": "at right angles to c (towards a neighbouring Pd)", "isotope": "17O", "quadrupole_coupling_size_MHz": 10.7, "highest_NQR_line_MHz": 3.19}, "O3": {"Vzz_1e21_V_per_m2": 7.07, "asymmetry": 0.0, "Vzz_axis": "along c (along its bonds to Pa and Pd)", "isotope": "17O", "quadrupole_coupling_size_MHz": 4.37, "highest_NQR_line_MHz": 1.31}}}, "structure": {"cell": {"a": 4.321, "c": 8.334}, "sites": [["Ba", "2g", 0, 0, 0.2087], ["Pd", "1c", 0.5, 0.5, 0], ["Pa", "1d", 0.5, 0.5, 0.5], ["O", "2e", 0, 0.5, 0.5], ["O", "2f", 0, 0.5, 0], ["O", "2h", 0.5, 0.5, 0.2447]], "relaxed_in": "r²SCAN", "starting_structure": "a calculated one from the Alexandria database"}, "ground_state": {"method": "r²SCAN", "program": "dft", "energy_above_hull_meV_per_atom": 38, "magnetic_order": "none"}, "notes_on_the_results": {"notes": ["In 10²¹ V/m², Vzz comes out as +6.34 (asymmetry 0.00) at Pd. That isn't given as a value, since it's what is left of large parts that cancel, on which our codes have disagreed.", "In 10²¹ V/m², Vzz comes out as +15.6 (asymmetry 0.00) at Pa. That isn't given as a value, since the f shell may be partly filled, and this calculation can't be relied on for which of its orbitals are filled.", "By Löwdin's projections, O1's p orbital along the axis of Vzz holds 1.56 electrons, and the two across it 1.63 each on average; O2's p orbital along the axis of Vzz holds 1.38 electrons, and the two across it 1.77 each on average; O3's p orbital along the axis of Vzz holds 1.49 electrons, and the two across it 1.68 each on average. These counts move charge from anions to cations, so they compare only between sites with like neighbours, and to about 0.03 electron. In our tests such counts followed large changes of a gradient, but not always those of about 10%.", "At Ba, a coarser mesh of k-points may change the gradient by up to a quarter, or by 0.04 × 10²¹ V/m² where it is small."]}, "run_times": {"this_property": ["r²SCAN single point with electric field gradients (10 atoms, 2,560 k-points): 9 s on 16 vCPUs (AMD EPYC).", "r²SCAN single point with electric field gradients (10 atoms, 1,210 k-points): 61 s on 4 vCPUs (Intel Xeon).", "r²SCAN single point (10 atoms, 512 k-points): 49 s on 4 vCPUs (Intel Xeon).", "Together these used 9.7 vCPU-minutes."]}}